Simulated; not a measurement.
{"formula": "HfTi7N8", "space_group": "Fm-3m", "property": "thermal expansion", "method": {"name": "the quasi-harmonic approximation to first order (Grüneisen's relation), by finite displacements in r²SCAN", "program": "The DFT code for the forces and stresses, with our own scripts for the phonons and their sums", "known_error": "In our test of r²SCAN on 24 metals, mostly elements, the mean coefficient near 300 K was typically 10% from the measured one, and nine in ten were within 27%."}, "notes": ["The phonons are frozen waves at one special wavevector, in a supercell of 32 atoms, with the crystal pulled and pushed by up to 0.8%.", "The modes and the stiffness are kept as at 0 K, so above 300 K a real crystal's coefficient usually rises further than these do.", "The full quasi-harmonic approximation, which lets the crystal soften as it swells and here, as a simplification, takes each frequency as a straight line in the strain, is no surer than the first order.", "In our test, a finer set of wavevectors typically moved the Grüneisen parameter of a group of modes by under 0.1, but by up to 0.4, and its mean frequency by up to 6%.", "The listed modes are at the volume of 0 K, and their Grüneisen parameters are for pressure from all sides. A single mode's is less sure than a group's, above all at a low frequency.", "Left out are defects, melting and other changes of phase, and any anharmonicity beyond the modes' shift with strain.", "A mean coefficient is over the directions, and at one temperature unless a range is named. The bulk moduli are Reuss's bound. Those at 0 and 300 K are the static lattice's at those temperatures' volumes, so they have only the softening that comes from swelling. The modes are grouped by frequency, and their Grüneisen parameters are weighted by heat capacity. Those, the thermal pressures and any compliances are at the volume of 0 K with zero-point motion, and the mean coefficient is the thermal pressure over three times the modulus there.", "The values leave out spin–orbit coupling."], "structure": {"cell": {"a": 8.554}, "sites": [["Hf", "4a", 0, 0, 0], ["Ti", "4b", 0.5, 0.5, 0.5], ["Ti", "24d", 0, 0.25, 0.25], ["N", "8c", 0.25, 0.25, 0.25], ["N", "24e", 0.254, 0, 0]], "relaxed_in": "r²SCAN", "starting_structure": "an ordered model of a disordered alloy, made by putting other elements into a structure from the Materials Project or the Crystallography Open Database and relaxing it with the learned potential PET-OMat"}, "values": {"mean_linear_expansion_at_300_K_1e-6_per_K": 7.8, "mean_linear_expansion_by_temperature_1e-6_per_K": {"100 K": 3.1, "200 K": 6.2, "300 K": 7.8, "400 K": 8.7, "500 K": 9.1, "700 K": 9.6, "1000 K": 10.0, "1300 K": 10.2}, "mean_linear_expansion_from_300_to_1000_K_1e-6_per_K": 9.4, "fully_quasi_harmonic_expansion_at_300_K_1e-6_per_K": 8.2, "electrons_part_of_expansion_1e-6_per_K": 0.1, "mean_gruneisen_parameter_at_300_K": 2.04, "mean_frequency_by_half_of_the_modes_cm-1": {"lower": 215, "upper": 526}, "gruneisen_parameter_by_half_of_the_modes": {"lower": 2.2, "upper": 1.8}, "part_of_mean_expansion_by_half_of_the_modes_1e-6_per_K": {"lower": 5.0, "upper": 2.7}, "thermal_pressure_at_300_K_MPa_per_K": 6.6, "zero_point_swelling_percent_of_volume": 0.73, "volume_at_300_K_Å3_per_atom": 9.89, "density_at_300_K_g_per_cm3": 6.57, "static_bulk_modulus_GPa": 289, "bulk_modulus_at_0_K_GPa": 282, "bulk_modulus_at_300_K_GPa": 278, "heat_capacity_at_constant_pressure_at_300_K_J_per_K_mol_atoms": 19.5, "specific_heat_at_300_K_J_per_g_K": 0.498, "electrons_part_of_heat_capacity_J_per_K_mol_atoms": 0.3, "calculated_wavevectors": [{"at": "X", "modes_as_cm-1_and_gruneisen_parameter": [[128, 2.1], [128, 2.1], [133, 5.8], [136, 2.7], [139, 5.3], [180, 2.1], [180, 2.1], [183, 2.68], [188, 3.11], [197, 0.67], [197, 0.67], [235, 2.61], [237, 2.56], [244, 1.12], [247, 2.34], [253, 1.94], [259, 1.24], [259, 1.24], [263, 1.83], [263, 1.83], [274, 1.63], [274, 1.63], [278, 1.31], [278, 1.31], [477, 2.14], [478, 2.08], [478, 2.08], [485, 2.13], [485, 2.13], [498, 1.89], [498, 1.89], [499, 1.65], [501, 1.86], [501, 1.86], [503, 1.74], [507, 1.79], [507, 1.79], [513, 1.72], [523, 1.66], [540, 1.57], [542, 1.6], [542, 1.6], [554, 1.89], [567, 1.79], [567, 1.79], [599, 1.67], [608, 1.57], [641, 1.53]]}]}, "ground_state": {"method": "r²SCAN", "program": "dft", "energy_above_hull_meV_per_atom": 19, "magnetic_order": "none"}, "notes_on_the_results": {"notes": ["The wavevectors were chosen by the learned potentials PET-OMAD and PET-MAD, which give 7.9 and 7.4 × 10⁻⁶/K for the mean coefficient, on structures that the potentials relaxed and DFT didn't. In our tests such a set typically missed a denser one's mean coefficient by 1%, and one time in ten by 4%.", "No mode at these wavevectors has a negative Grüneisen parameter.", "In DFT the crystal has no imaginary mode at the wavevectors that were calculated for these numbers, near the volume that zero-point motion gives it. The electrons are smeared by 0.25 eV, which can hide an instability that comes from states near the Fermi level. The crystal is stable throughout the zone in the learned potentials PET-OMAD, PET-MAD and PET-OMat, on structures that the potentials relaxed and DFT didn't.", "A separate calculation of its harmonic spectrum, by frozen waves, found no imaginary mode at its own wavevectors."]}, "run_times": {"this_property": ["The learned potential PET-OMAD, relaxation, and quasi-harmonic phonons in supercells (16-atom unit cell): 82 s on 4 vCPUs (AMD EPYC).", "The learned potential PET-MAD, relaxation, and quasi-harmonic phonons in supercells (16-atom unit cell): 1.8 min on 4 vCPUs (AMD EPYC).", "The learned potential PET-OMat, relaxation, and quasi-harmonic phonons in supercells (16-atom unit cell): 92 s on 4 vCPUs (AMD EPYC).", "r²SCAN single point, 8 runs (16 atoms, 6×6×6 k-mesh): 12 to 14 s each on 4 vCPUs (AMD EPYC), summing to 1.7 min.", "r²SCAN single point, 10 runs (32 atoms, 96 k-points): 32 to 59 s each on 16 vCPUs (AMD EPYC), summing to 7.5 min.", "Together these used 2.4 vCPU-hours."]}}